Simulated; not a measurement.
{"formula": "MgAl2TeSe3", "space_group": "P1", "property": "infrared spectrum", "method": {"name": "r²SCAN+rVV10, from the harmonic vibrations at Γ and the Born charges, with the response to a field in r²SCAN", "program": "dft", "known_error": "In our tests of r²SCAN on 200 measured infrared and Raman lines of 41 crystals, half of the frequencies were within 1.6% and nine in ten within 7%, soft ones worst, but no intensity was compared with a measurement."}, "notes": ["By symmetry, the optical modes are 18A, seen in both Raman and infrared spectra.", "Only a few kinds of bond are examined in naming a mode's motion, so it may also stretch others.", "The lines are at their harmonic, transverse frequencies. Stability away from Γ wasn't calculated. Intensities are areas, averaged over directions and for a mole of the formula as it's written. A relative one has the largest as 100. Only the main shares of the kinetic energy are given.", "The values leave out spin–orbit coupling.", "The remaining notes are on the crystal's structure and ground state.", "The gap in r²SCAN+rVV10 is typically 20 to 30% too narrow, by our tests."], "structure": {"cell": {"a": 5.813, "b": 5.918, "c": 6.777, "alpha": 114.17, "beta": 114.57, "gamma": 91.13}, "sites": [["Mg", "1a", 0, 0, 0], ["Al", "1a", 0.2155, 0.739, 0.4786], ["Al", "1a", 0.4734, 0.5148, 0.9916], ["Te", "1a", 0.5923, 0.1392, 0.7078], ["Se", "1a", 0.1052, 0.6082, 0.7261], ["Se", "1a", 0.372, 0.4054, 0.2553], ["Se", "1a", 0.8476, 0.8663, 0.2523]], "relaxed_in": "r²SCAN+rVV10", "starting_structure": "a calculated one from the Open Quantum Materials Database"}, "values": {"infrared_active_lines": 18, "strongest_line_cm-1": 303, "its_intensity_km_per_mol": 454, "total_intensity_km_per_mol": 2305, "highest_polar_longitudinal_frequency_cm-1": 393, "lines": [{"frequency_cm-1": 73, "symmetry": "A", "relative_intensity": 0, "raman_active": true, "kinetic_energy": "Se 49%, Te 38%"}, {"frequency_cm-1": 82, "symmetry": "A", "relative_intensity": 2, "raman_active": true, "kinetic_energy": "Se 70%, Te 19%"}, {"frequency_cm-1": 106, "symmetry": "A", "relative_intensity": 0, "raman_active": true, "kinetic_energy": "Se 45%, Te 29%, Mg 15%"}, {"frequency_cm-1": 114, "symmetry": "A", "relative_intensity": 0, "raman_active": true, "kinetic_energy": "Se 44%, Te 39%"}, {"frequency_cm-1": 117, "symmetry": "A", "relative_intensity": 1, "raman_active": true, "kinetic_energy": "Se 59%, Te 31%"}, {"frequency_cm-1": 124, "symmetry": "A", "relative_intensity": 0, "raman_active": true, "kinetic_energy": "Se 82%"}, {"frequency_cm-1": 129, "symmetry": "A", "relative_intensity": 3, "raman_active": true, "kinetic_energy": "Se 89%"}, {"frequency_cm-1": 169, "symmetry": "A", "relative_intensity": 0, "raman_active": true, "kinetic_energy": "Se 82%"}, {"frequency_cm-1": 196, "symmetry": "A", "relative_intensity": 0, "raman_active": true, "kinetic_energy": "Se 82%, Te 15%"}, {"frequency_cm-1": 250, "symmetry": "A", "relative_intensity": 45, "raman_active": true, "kinetic_energy": "Mg 79%"}, {"frequency_cm-1": 270, "symmetry": "A", "relative_intensity": 46, "raman_active": true, "kinetic_energy": "Mg 73%, Se 22%"}, {"frequency_cm-1": 276, "symmetry": "A", "relative_intensity": 45, "raman_active": true, "kinetic_energy": "Mg 77%, Se 22%"}, {"frequency_cm-1": 303, "symmetry": "A", "relative_intensity": 100, "raman_active": true, "kinetic_energy": "Al 76%, Se 15%", "motion": "stretches Al–Se"}, {"frequency_cm-1": 323, "symmetry": "A", "relative_intensity": 56, "raman_active": true, "kinetic_energy": "Al 80%, Se 16%", "motion": "stretches Al–Se"}, {"frequency_cm-1": 331, "symmetry": "A", "relative_intensity": 73, "raman_active": true, "kinetic_energy": "Al 78%, Se 21%", "motion": "stretches Al–Se"}, {"frequency_cm-1": 355, "symmetry": "A", "relative_intensity": 71, "raman_active": true, "kinetic_energy": "Al 85%", "motion": "stretches Al–Se"}, {"frequency_cm-1": 366, "symmetry": "A", "relative_intensity": 41, "raman_active": true, "kinetic_energy": "Al 86%", "motion": "stretches Al–Se"}, {"frequency_cm-1": 371, "symmetry": "A", "relative_intensity": 22, "raman_active": true, "kinetic_energy": "Al 87%", "motion": "stretches Al–Se"}]}, "ground_state": {"method": "r²SCAN+rVV10", "program": "dft", "energy_above_hull_meV_per_atom": 11, "magnetic_order": "none"}, "notes_on_the_results": {"notes": ["The Born charges, as means over directions and each element's atoms, are 2.03 for Mg, 2.45 for Al, −1.42 for Te and −1.84 for Se. A line's dipole needn't follow from the mean Born charges, since their principal values run from −1.95 to −0.73 for Te and from −2.50 to −1.06 for Se."]}, "run_times": {"this_property": ["r²SCAN+rVV10 finite-difference Γ-point phonons with their ground state (7 atoms, 100 k-points): 3.5 min on 16 vCPUs (Intel Xeon).", "r²SCAN DFPT permittivity and Born charges with their ground state (7 atoms, 100 k-points, further k-points of its own for the field's response): 27 s on 16 vCPUs (AMD EPYC).", "Together these used 62 vCPU-minutes."]}}